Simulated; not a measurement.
{"formula": "Mg3TcH7", "space_group": "P6_3/mmc", "property": "band gap", "method": {"name": "HSE06, without phonons or spin–orbit coupling, but for the values that name the coupling", "program": "dft", "known_error": "In our tests on 150 semiconductors to which it gave 1 to 4 eV, HSE06 missed the measured gap by 0.3 eV on average, and was up to about 1 eV too narrow in ionic ones."}, "notes": ["HSE06's band edges were sought on its k-mesh, at points where the ground state's bands lie at or near their edges, and where its own levels pointed to a narrower gap. So a place that symmetry doesn't fix is usually taken from those bands, and is only rough.", "Coordinates of k are in the reciprocal axes of the conventional cell."], "values": {"band_gap_eV": 3.8, "gap_type": "indirect", "valence_top_at": "M", "conduction_bottom_at": "near k = (0.4, 0, 0)", "least_direct_gap_eV": 3.83, "least_direct_gap_at": "near k = (0.44, 0, 0)", "band_gap_with_spin_orbit_eV": 3.78}, "structure": {"cell": {"a": 4.806, "c": 10.461}, "sites": [["Mg", "2b", 0, 0, 0.25], ["Mg", "4f", "1/3", "2/3", 0.0679], ["Tc", "2a", 0, 0, 0], ["H", "2c", "1/3", "2/3", 0.25], ["H", "12k", 0.1685, 0.337, 0.5984]], "relaxed_in": "r²SCAN", "starting_structure": "a calculated one from the Materials Project"}, "ground_state": {"method": "r²SCAN", "program": "dft", "energy_above_hull_meV_per_atom": 0, "band_gap_eV": 2.99, "magnetic_order": "none"}, "notes_on_the_results": {"notes": ["At their nearest, the two edges' k-points lie 0.15 Å⁻¹ apart.", "The gap with spin–orbit coupling is HSE06's, less the 0.02 eV that the coupling takes from the gap in r²SCAN on this structure."]}, "run_times": {"this_property": ["HSE06 single point with band energies (22 atoms, 75 k-points, bands at 5 k-points): 17 s on 16 vCPUs (AMD EPYC).", "r²SCAN+SOC single point with band energies (22 atoms, 75 k-points, with a search for the band edges over many further k-points): 6 s on 16 vCPUs (AMD EPYC).", "Together these used 6.1 vCPU-minutes.", "Of these, the runs added for a study of the band edges with spin–orbit coupling (methods run: r²SCAN+SOC) used 96 vCPU-seconds.", "A calculation may also rest on runs that weren't added for it."]}}